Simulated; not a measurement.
{"formula": "W3Mo", "space_group": "P2/m", "property": "orbital make-up of the electronic states", "method": {"name": "r²SCAN, with Löwdin's projections of the states", "program": "our DFT code", "known_error": "In our tests on 61 crystals, our DFT code and VASP agreed within 0.05 eV on a centre and 1 point on a share nine times in ten, but another choice of orbitals often changes a share by 10 to 60% of itself, and typically moves a centre by 0.1 eV, or by 0.3 for an early metal's d and 0.7 for a metal's p."}, "notes": ["Our DFT code projects the states on free atoms' orbitals, made orthogonal by Löwdin's method, and our own script averages over energy, so counts and shares are approximate.", "A shell's centre is the mean energy of the middle 80% of its filled states, over all its element's atoms, and its marks are the means around their 10% and 90% points. Its count includes its share of the bonds, so a formally empty shell has one too.", "Energies are from the Fermi level, and states are counted down to −17 eV. A shell may have gaps between its marks, so its centre is a mean and needn't be a level. Weight in a distant band can pull a mark far out, and the centre too.", "Densities of states are of both spins, and are converged to about 5%, except beside narrow peaks and in dips. Those at the Fermi level are averaged over about 0.1 eV, so beside a steep edge they take in its tail.", "The rest of the states lies in shells that aren't named, such as most elements' outer s, or in no orbital, as between the atoms. Most metals' empty p shells aren't projected on, so their neighbours' counts and shares take in part of that weight.", "These states are calculated without spin–orbit coupling, which would split W 5d."], "structure": {"cell": {"a": 2.741, "b": 4.474, "c": 5.249, "beta": 100.05}, "sites": [["W", "1a", 0, 0, 0], ["W", "2n", 0.2518, 0.5, 0.7501], ["Mo", "1g", 0.5, 0, 0.5]], "relaxed_in": "r²SCAN", "starting_structure": "a calculated one from the Alexandria database"}, "values": {"filled_shells": {"W 5d": {"electrons_per_atom": 4.9, "centre_eV": -3.21, "lower_mark_eV": -5.4, "upper_mark_eV": -1.3}, "Mo 4d": {"electrons_per_atom": 5.2, "centre_eV": -3.14, "lower_mark_eV": -5.3, "upper_mark_eV": -1.3}}, "states_at_the_fermi_level_per_eV_per_atom": 0.42, "mean_states_per_eV_per_atom_in_ranges_from_the_fermi_level": {"−1.5 to 0 eV": 0.46, "−0.3 to 0 eV": 0.4, "0 to 0.3 eV": 0.5, "0 to 1.5 eV": 0.74}, "shares_at_the_fermi_level_percent": {"W 5d": 61, "Mo 4d": 25, "the rest": 14}, "states_at_the_fermi_level_per_eV_per_atom_of_its_element": {"W 5d": 0.34, "Mo 4d": 0.41}}, "ground_state": {"method": "r²SCAN", "program": "our DFT code", "energy_above_hull_meV_per_atom": 5, "magnetic_order": "none"}, "notes_on_the_results": {"notes": ["Within 1.5 eV of the Fermi level the density of states, per eV and atom and averaged over about 0.1 eV, is highest (1.00) at the upper end of that range. Within 1.5 eV of the Fermi level it is lowest (0.33) at −0.65 eV."]}, "run_times": {"this_property": ["Our DFT code, r²SCAN single point with density of states (4 atoms, 728 k-points, 4,680-point k-mesh for the density of states): 11 s on 16 vCPUs (AMD EPYC)."]}}